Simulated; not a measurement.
{"molecule": "CuF(hfac)", "what": "The cross section and rate for the ionisation of fluoro(hexafluoroacetylacetonato)copper by electrons, with its polarisability, in the gas", "formula": "C5HCuF7O2", "ligands": {"hfac": "hexafluoroacetylacetonato"}, "about": "Each species is calculated as one molecule in vacuum, in its lowest form found. Molecules are chosen to fill series, and some have never been made.", "series": ["The ions of Cu(hfac)X, in the gas", "The ions of CuFX, in the gas", "The ions of CuF₂₋ₙ(hfac)ₙ, in the gas"], "method": {"structure": "The lowest form found of the neutral, a doublet, from starts that the learned potential OrbMol-v2 proposed. It was relaxed in ωB97X-D3(BJ), in PySCF.", "cross_section": "The binary-encounter-Bethe (BEB) model of Kim and Rudd (Phys. Rev. A 50, 3954), a formula with no fitted constant, on the binding and kinetic energies of Hartree–Fock orbitals from PySCF 2.15.1. Those are in def2-TZVP. The level with the largest share (98%) of the orbital that ωB97X-D3(BJ)'s ion lacks is moved to ωB97M-V's vertical ionisation energy, as is any that lies above that, and the others keep Hartree–Fock's energies, which are often too deep. The rates depend strongly on those levels, so they're rougher than the peak. It's the total over all the ions that a collision gives, but leaves out excitation followed by autoionisation. Orbitals of like energies are listed together. Atoms beyond Ne have that basis uncontracted, and SBKJC core potentials, after Huo and Kim (Chem. Phys. Lett. 319, 576). Ionisation from those cores is left out.", "on_G₀W₀'s_levels": "The same sum, on ωB97X-D3(BJ)'s orbitals in that basis, with their binding energies from PySCF's G₀W₀ (density-fitted, by analytic continuation), and with no level moved. Each estimates a band of the photoelectron spectrum, without spin–orbit coupling, though beyond about 20 eV a real band often breaks up into satellites. Levels that DFT puts deeper than 40 eV only keep DFT's energies, and are marked so. A level's make-up is Löwdin's, in the free atoms' orbitals. Each spin has levels of its own, which only roughly stand for the ion's multiplets.", "dipole_and_polarisability": "ωB97M-V without its VV10 term, in PySCF, with all electrons in x2c-TZVPPall and diffuse functions. The polarisability is the electronic part alone, from the dipole in small static fields."}, "checks_against_measurements": ["On 1 measured peak cross section of a transition metal's compound, BEB on Hartree–Fock's levels is off by 0.30 Å² (2.0%), but that is too few to judge. BEB on G₀W₀'s levels is off by 9.7%.", "The rates, and the cross sections away from the peak, aren't checked.", "On 23 measured first photoelectron bands of transition metals' compounds (mostly closed shells), G₀W₀ is off by a mean of 0.25 eV (2.6%) and at most 0.7 eV, which passes the limit of 5% that was set beforehand. Their deeper levels aren't checked.", "On 16 measured polarisabilities (of hydrides, halides, three metallocenes and OsO4), ωB97M-V is off by a mean of 0.31 Å³ (3.6%), which passes the limit of 6% that was set beforehand, as do its trends. It had no case like this one, so this counts as unchecked."], "vertical_ionisation_energy_eV": {"ωB97M-V": 10.55, "PBE0-D3(BJ)": 10.48, "r²SCAN-D4": 10.11, "B2GP-PLYP-D3(BJ)": 10.74}, "Hartree–Fock_orbitals_[binding_eV,kinetic_eV,electrons]": [[11.3, 41.4, 2, "moved to the ionisation energy"], [13.6, 81.0, 1], [13.9, 70.9, 1], [15.0, 92.5, 4], [15.3, 65.8, 2], [15.5, 94.4, 1], [15.8, 89.8, 1], [16.4, 67.1, 2], [17.3, 67.9, 2], [17.6, 60.6, 2], [17.8, 74.1, 2], [18.6, 94.7, 4], [18.7, 183.7, 1], [19.0, 90.0, 9], [19.5, 100.9, 1], [19.6, 245.3, 1], [19.7, 86.5, 2], [20.1, 119.2, 2], [20.2, 87.6, 4], [20.4, 104.2, 1], [20.5, 201.0, 1], [20.6, 158.0, 1], [20.7, 89.1, 1], [20.9, 261.1, 1], [21.2, 181.3, 1], [21.5, 257.0, 1], [21.7, 193.2, 1], [22.0, 69.8, 2], [22.4, 111.3, 1], [22.6, 152.0, 1], [23.3, 75.9, 7], [23.3, 92.8, 1], [24.1, 190.2, 1], [24.5, 63.5, 2], [25.5, 69.3, 1], [25.6, 83.0, 1], [27.8, 68.3, 2], [29.1, 64.0, 2], [31.0, 49.9, 2], [39.9, 75.1, 4], [40.0, 97.3, 2], [45.4, 105.0, 8], [48.0, 91.1, 4], [96.3, 138.1, 2], [98.6, 138.2, 2], [101.4, 139.6, 2], [146.1, 72.4, 1], [149.3, 72.9, 1], [309.5, 436.0, 6], [314.3, 436.5, 4], [561.4, 794.4, 4], [716.9, 1013.4, 14]], "BEB_cross_section_Å²": {"12 eV": 0.145, "15 eV": 0.488, "20 eV": 1.94, "30 eV": 6.75, "50 eV": 12.9, "70 eV": 15.8, "100 eV": 17.3, "200 eV": 16.4, "500 eV": 11.1, "1000 eV": 7.21}, "its_peak": {"eV": 121, "Å²": 17.5}, "BEB_rate_coefficient_for_Maxwellian_electrons_m³_per_s": {"kT = 2 eV": {"value": 9e-17, "with_the_methods'_highest_and_lowest_ionisation_energies": [8.2e-17, 1.1e-16]}, "kT = 3 eV": {"value": 9.4e-16, "with_the_methods'_highest_and_lowest_ionisation_energies": [9e-16, 1.1e-15]}, "kT = 5 eV": {"value": 8.7e-15, "with_the_methods'_highest_and_lowest_ionisation_energies": [8.5e-15, 9.2e-15]}, "kT = 10 eV": {"value": 6.7e-14, "with_the_methods'_highest_and_lowest_ionisation_energies": [6.6e-14, 6.8e-14]}}, "on_G₀W₀'s_levels": {"G₀W₀_levels_[binding_eV,kinetic_eV,electrons,make-up]": [[10.8, 55.0, 2, "54% C 2p, 38% O 2p"], [11.5, 110.1, 1, "52% O 2p"], [12.1, 81.2, 1, "45% O 2p, 25% F 2p"], [12.6, 124.5, 2, "74% F 2p"], [12.9, 117.5, 2, "79% F 2p"], [13.3, 74.8, 2, "52% O 2p, 26% F 2p"], [13.3, 112.1, 1, "62% F 2p"], [13.6, 131.7, 1, "53% F 2p, 32% Cu 3d"], [13.8, 212.8, 2, "70% Cu 3d"], [14.2, 164.0, 1, "45% Cu 3d, 32% O 2p"], [14.6, 182.9, 1, "59% Cu 3d, 22% F 2p"], [14.6, 214.7, 1, "70% Cu 3d"], [15.2, 160.9, 1, "44% Cu 3d, 35% F 2p"], [15.5, 92.4, 1, "61% F 2p"], [15.5, 106.2, 2, "54% F 2p"], [15.5, 121.9, 1, "45% F 2p, 25% Cu 3d"], [15.6, 81.9, 1, "53% F 2p, 28% O 2p"], [16.0, 101.8, 5, "92% F 2p"], [16.0, 138.9, 3, "64% F 2p, 29% Cu 3d"], [16.2, 151.2, 1, "39% Cu 3d, 34% F 2p"], [16.4, 104.9, 1, "50% F 2p, 22% O 2p"], [16.4, 131.4, 3, "53% F 2p, 28% Cu 3d"], [16.5, 90.4, 3, "80% F 2p"], [16.8, 78.9, 1, "59% F 2p"], [16.9, 88.4, 1, "61% F 2p"], [17.4, 64.5, 1, "37% F 2p, 24% C 2p"], [17.4, 71.4, 3, "47% F 2p, 21% O 2p"], [17.4, 101.2, 2, "84% F 2p"], [17.5, 84.4, 4, "90% F 2p"], [18.3, 64.8, 1, "43% O 2p, 32% C 2p"], [18.7, 87.6, 1, "40% C 2p, 20% F 2p"], [19.3, 63.6, 1, "34% F 2p, 34% C 2p"], [19.3, 80.5, 1, "31% O 2p, 27% F 2p"], [19.6, 65.2, 2, "40% O 2p"], [21.0, 76.0, 8, "70% F 2p"], [21.8, 62.4, 2, "42% F 2p, 34% C 2p"], [22.8, 73.5, 2, "48% F 2p, 20% C 2p"], [24.5, 69.6, 2, "33% F 2p, 24% C 2p"], [25.4, 64.1, 2, "31% C 2p, 26% C 2s"], [26.5, 50.9, 2, "48% C 2s, 30% C 2p"], [33.8, 72.1, 4, "57% O 2s"], [34.5, 106.7, 2, "94% F 2s"], [38.9, 105.3, 8, "81% F 2s"], [40.4, 89.3, 4, "67% F 2s, 21% C 2s", "DFT's"], [83.2, 137.7, 5, "100% Cu 3p", "DFT's"], [84.9, 138.5, 1, "100% Cu 3p", "DFT's"], [127.4, 72.2, 2, "99% Cu 3s", "DFT's"], [283.1, 435.4, 6, "99% C 1s", "DFT's"], [287.5, 435.9, 4, "100% C 1s", "DFT's"], [525.1, 793.8, 4, "100% O 1s", "DFT's"], [675.1, 1012.8, 14, "100% F 1s", "DFT's"]], "BEB_cross_section_Å²": {"12 eV": 0.106, "15 eV": 0.742, "20 eV": 3.3, "30 eV": 9.35, "50 eV": 16.4, "70 eV": 19.6, "100 eV": 21.1, "200 eV": 19.7, "500 eV": 13.3, "1000 eV": 8.59}, "its_peak": {"eV": 116, "Å²": 21.3}, "BEB_rate_coefficient_for_Maxwellian_electrons_m³_per_s": {"kT = 2 eV": 1.2e-16, "kT = 3 eV": 1.4e-15, "kT = 5 eV": 1.3e-14, "kT = 10 eV": 9.1e-14}, "agreement": "Its first level, at 10.73 eV, is 2% above ωB97M-V's vertical ionisation energy. Its peak is 21% above that on Hartree–Fock's levels, and its rate at kT = 3 eV is 47% above theirs."}, "in_ωB97M-V": {"dipole_moment_D": 3.38, "mean_polarisability_Å³": 14.5}, "atoms_in_ωB97X-D3(BJ)_Å": "Cu 0.000 0.000 0.000; F -0.965 -0.950 1.105; F 4.479 -0.212 1.078; C 4.171 -0.506 -0.190; F 5.117 0.015 -0.984; F 4.186 -1.835 -0.338; C 2.763 0.046 -0.523; O 1.853 -0.471 0.173; C 2.634 1.031 -1.518; C 1.391 1.566 -1.844; C 1.293 2.647 -2.944; F 2.484 2.914 -3.497; F 0.464 2.235 -3.912; F 0.809 3.781 -2.423; O 0.266 1.277 -1.337; H 3.521 1.380 -2.041", "run_times": ["ωB97X-D3(BJ) relaxations of a neutral species, with its vibrations, and its single points in four functionals and with spin–orbit coupling, and its ions at that structure, its Hartree–Fock orbitals and its dipole in small fields, in PySCF (16 atoms): 3,309 s on 16 vCPUs (AMD EPYC).", "ωB97X-D3(BJ) single points of a neutral and its cation, with the neutral's Hartree–Fock orbitals and G0W0 levels, in PySCF (16 atoms): 1,293 s on 16 vCPUs (AMD EPYC)."]}